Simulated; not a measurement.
{"formula": "Sc3Hf5P8", "space_group": "R-3m", "property": "Bader charges", "method": {"name": "r²SCAN, with Bader's analysis of the density", "program": "our DFT code", "known_error": "In our tests on over 100 crystals, our DFT code's and VASP's mean charges of an element differed by 0.01 e in the median, and by about 0.3 e at most, in perchlorates, where our DFT code's match a calculation with all the electrons."}, "notes": ["A Bader charge is not an oxidation state: in a salt it's usually smaller, and in an alloy it also counts how the atoms share the space.", "Our own script averages the atoms' charges, and gives any maximum of the density on a bond between two like atoms of a non-metal or metalloid to those atoms.", "Electrons between the atoms, as in an electride, count as an atom's unless the density has a maximum there.", "The values leave out spin–orbit coupling."], "values": {"mean_charges_e": {"Sc": 1.65, "Hf": 1.85, "P": -1.77}, "mean_basin_volumes_Å3": {"Sc": 10.4, "Hf": 13.2, "P": 24.0}}, "structure": {"cell": {"a": 7.421, "c": 18.223}, "sites": [["Sc", "9d", 0.5, 0, 0.5], ["Hf", "3a", 0, 0, 0], ["Hf", "3b", 0, 0, 0.5], ["Hf", "9e", 0.5, 0, 0], ["P", "6c", 0, 0, 0.2508], ["P", "18h", 0.1662, 0.8338, 0.5838]], "relaxed_in": "r²SCAN", "starting_structure": "a calculated one from the Alexandria database"}, "ground_state": {"method": "r²SCAN", "program": "our DFT code", "energy_above_hull_meV_per_atom": 20, "magnetic_order": "none"}, "run_times": {"this_property": ["Our DFT code, r²SCAN single point with Bader charges (16 atoms, 7×7×7 k-mesh): 18 s on 16 vCPUs (AMD EPYC)."]}}